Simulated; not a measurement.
{"formula": "Ba6HfO8", "space_group": "Fm-3m", "property": "spin–orbit splittings at the band edges", "method": {"name": "r²SCAN with spin–orbit coupling", "program": "dft", "known_error": "In our tests on 11 semiconductors with no atom heavier than tellurium, r²SCAN's split-off energies were typically 5% under the measured ones (in Carrier and Wei, arXiv:cond-mat/0403409), while its gaps are usually too narrow, and its spin splittings have had only one test against measurement (Sakano et al., arXiv:1205.3005)."}, "notes": ["The bands, and so the gap, were made self-consistent with spin–orbit coupling, with no atom moved.", "The crystal has an inversion, which with time reversal keeps every level twofold, so no band's spins are split.", "The remaining notes are on the crystal's structure and ground state.", "The gap in r²SCAN is typically 20 to 30% too narrow, by our tests."], "caution": "Some of these results are doubtful; see the notes after them.", "values": {"r²SCAN_gap_without_the_coupling_eV": 2.82, "r²SCAN_gap_with_the_coupling_eV": 2.75, "valence_top_at": "Γ", "conduction_bottom_at": "Γ", "valence_spin_splitting_meV": 0, "valence_spin_splitting_coefficient_α_eV_Å": 0, "conduction_spin_splitting_meV": 0, "conduction_spin_splitting_coefficient_α_eV_Å": 0}, "structure": {"cell": {"a": 10.761}, "sites": [["Ba", "24d", 0, 0.25, 0.25], ["Hf", "4a", 0, 0, 0], ["O", "8c", 0.25, 0.25, 0.25], ["O", "24e", 0.1992, 0, 0]], "relaxed_in": "r²SCAN", "starting_structure": "a calculated one from the Alexandria database"}, "ground_state": {"method": "r²SCAN", "program": "dft", "energy_above_hull_meV_per_atom": 67, "magnetic_order": "none"}, "notes_on_the_results": {"notes": ["Without the coupling, the valence edge at Γ is a threefold level. With it, the second pair of levels there lies 62 meV lower than the first, and the third 62 meV lower. The closest fit to one threefold level has a split-off energy of 62 meV, with the reverse of the coupling's sign in p orbitals. That doesn't count as a value, since without the coupling another level lies only 170 meV beyond it, and may be among those pairs.", "Without the coupling, the conduction edge isn't a threefold level that lies clear of the other bands, so it gets no split-off energy."]}, "run_times": {"this_property": ["r²SCAN+SOC single point with band energies (15 atoms, 3×3×3 k-mesh, with a search for the band edges over many further k-points): 11 s on 16 vCPUs (AMD EPYC)."]}}